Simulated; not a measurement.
{"material": "A free film of polar orthorhombic (Pca2₁) HfO2 with (111) faces, 5 layers of cations thick, at its crystal's own lattice, with 4 × (H2O taken up) on each face of the cell", "series": ["A free film of polar orthorhombic (Pca2₁) HfO2 with (111) faces, 5 layers of cations thick, at its crystal's own lattice, with both faces ended alike. What changes is the ending.", "A free film of polar orthorhombic (Pca2₁) HfO2 with (111) faces, 5 layers of cations thick, at its crystal's own lattice, with 4 × (H2O taken up) on each face of the cell. What changes is what cancels the polarisation's bound charge.", "A free film of HfO2 with faces that come from the fluorite cube's {111}, 5 layers of cations thick, at its crystal's own lattice, with 4 × (H2O taken up) on each face of the cell. What changes is the phase and its face.", "A free film of polar orthorhombic (Pca2₁) HfO2 with (111) faces, 5 layers of cations thick, at its crystal's own lattice, with n × (H2O taken up) on each face of the cell. What changes is the number n.", "A free film of a compound in the phase polar orthorhombic (Pca2₁) with (111) faces, 5 layers of cations thick, at its crystal's own lattice, with 4 × (H2O taken up) on each face of the cell. What changes is the compound.", "A free film of polar orthorhombic (Pca2₁) HfO2 with (111) faces, at its crystal's own lattice, with 4 × (H2O taken up) on each face of the cell. What changes is the thickness."], "method": "Plane-wave PAW DFT in VASP 6.6.1, with static nuclei and a 600 eV cutoff, on a neutral periodic film of Hf20O48H16 with 14 Å of vacuum and a dipole correction. It was cut from the crystal's r²SCAN+rVV10 structure (indexed on a cell of 5.225, 5.015 and 5.038 Å at 90.0°, 90.0° and 90.0°), with a face of 7.108 × 7.242 Å at 60.8°. Energies are on a 1×2 k-mesh that is shifted off Γ. Levels are on a 2×2 one with Γ, which can miss a band's edge, and so are HSE06's energies, as differences from r²SCAN+rVV10's. One-shot HSE06 is HSE06's energy and levels on r²SCAN+rVV10's orbitals, without self-consistency. There is no vibrational energy, substrate or electrode. The learned potential PET-MAD, with an electrostatic term of ours, relaxed 1641 arrangements of a face on 1 cut of the crystal, with the inside held, and then 48 whole films. It also relaxed 4 starts made from the forms that like films take at another thickness or strain, in a smaller cell or in a like compound. With steps from PET-MAD, r²SCAN+rVV10 relaxed 3 structures, and this is the lowest that keeps the phase. The others ended +0.01 and +0.04 eV from it. No larger cell was searched, and no other phase unless this film or a like one fell into it. Every atom was free, with no symmetry. The other functionals' values are single points on that structure and on its crystal's. By our own marks, a film keeps its phase if at most a twentieth of its middle layers' bonds break, as few are new, and as vectors they lie within 0.35 Å of the crystal's on average. A bond that moves by over 1.2 Å counts as broken.", "known_errors": ["r²SCAN+rVV10's adsorption energies of water, with no vibrations, against 10 heats measured on oxides' powders: 39% off on average (our mark is 25%), and 10 are too large in size; the changes between them are 59% off (mark 50%), and 26 of 33 go the right way. This missed our marks.", "r²SCAN+rVV10's adsorption energies of water and ammonia, with no vibrations, against 6 from thermal desorption off single faces of TiO2 and MgO: 24% off on average (our mark is 25%), and 5 are too large in size; the changes between them are 40% off (mark 50%), and 6 of 6 go the right way. This met our marks.", "r²SCAN+rVV10's surface energies with water, against 7 measured on powders: 62% off on average (our mark is 25%), and 0 are too large in size; the changes between them are 92% off (mark 50%), and 13 of 17 go the right way. This missed our marks.", "The crystals' ionisation energies in HSE06, one-shot or self-consistent, against 9 from photoemission on oxides and GaN: 7% off on average (our mark is 10%), and 3 are too large in size; the changes between them are 71% off (mark 50%), and 24 of 27 go the right way. This missed our marks.", "A search with twice the effort, from another seed, found a lower form, by over 0.02 J/m², in 3 of 34 films with an ending or moved ions that keep their phase. The largest gain was 0.09 J/m², or 8% of their mean surface energy.", "The records give the forms so found, but a film with no such start may have missed as much.", "With hydrogen on the faces, the levels depend on which of several nearly tied arrangements is lowest. In 33 of our first 94 watered films with several forms, those within 0.1 eV of each other differed by over 0.5 eV in the vacuum's step, and by up to 1.9 eV, or 30% of an ionisation energy.", "In PBEsol, Quantum ESPRESSO's energies for each area differ from VASP's by 1.1% on average, in 82 of our bare films.", "On average over the 348 of our bare HfO2 films that had both, one-shot HSE06 differs from self-consistent HSE06 by 0.3% in the energy for each area, +0.05 eV (+0.6%) in the ionisation energy and +0.13 eV (+2.5%) in the gap.", "Another code, our DFT code, with its own PAW files, puts the polar, antipolar and tetragonal crystals' r²SCAN+rVV10 energies over the monoclinic's within 2.1 meV per cation of VASP's, and within 3.5%."], "doubts": ["Some of these results are doubtful; see the notes after them."], "thickness_at_the_crystal's_density_nm": 1.47, "r²SCAN+rVV10_phase": "Of the 53 bonds that its middle has as cut, it has broken 0, and it has made 0 new. As vectors they lie 0.12 Å from the crystal's. The coordination there is 6.6. So it keeps its phase.", "energies": {"about": "The film's energy over that of its crystal and the gases, for the area of its two faces, so it's their mean. The cell takes up 8 H2O, as free molecules at 0 K.", "excess_energy_J_per_m2": {"r²SCAN+rVV10": -0.146, "r²SCAN": -0.195, "PBEsol": -0.26, "LDA": -0.582, "one-shot HSE06": -0.087}, "the_compound's_usual_phase": "monoclinic (P2₁/c)", "the_film's_energy_over_that_phase's_crystal_and_the_gases_meV_per_cation": {"r²SCAN+rVV10": 3.9, "r²SCAN": 6.9, "PBEsol": -12.8, "LDA": -114.7, "one-shot HSE06": 47.5}, "its_own_crystal's_part_of_that_meV_per_cation": {"r²SCAN+rVV10": 44.8, "r²SCAN": 61.7, "PBEsol": 60.0, "LDA": 48.6, "one-shot HSE06": 71.9}, "coverage": "8.91 × (H2O taken up) per nm²", "energy_of_the_change_from_the_bare_film_eV": {"for": "each (H2O taken up)", "r²SCAN+rVV10": -1.338, "r²SCAN": -1.189, "PBEsol": -1.179, "LDA": -1.578, "one-shot HSE06": -1.012, "methods_agree_on_the_sign": "yes"}}, "r²SCAN+rVV10_stress": {"about": "The film's stress beyond its crystal's, as the mean of its two faces. It's positive where a face would shrink, and x is along the cell's first axis.", "excess_stress_N_per_m": {"xx": -1.06, "yy": -0.48, "xy": -0.49}}, "r²SCAN+rVV10_polarisation": {"the_crystal's_bound_charge_by_formal_charges": "0.91 e on each face of the cell (33 μC/cm²), positive on the bottom", "cations'_mean_shift_against_the_anions_along_x_y_and_the_normal_A": {"in_the_crystal": [0.204, -0.114, -0.168], "in_the_film's_middle": [0.194, -0.091, -0.058]}, "about_that_shift": "The film's is the crystal's, plus the mean change in each middle cation's offset from the centre of the 8 anions that are its nearest in the unstrained crystal. ", "that_shift_in_the_middle_along_the_crystal's_as_percent_of_it": 72}, "levels_eV": {"the_top's_vacuum_over_the_bottom's": {"r²SCAN+rVV10": 1.76, "r²SCAN": 1.77, "PBEsol": 1.53, "LDA": 1.51}, "about_the_edges": "Against the vacuum beside each face. The film's own edges are its last filled and first empty levels, wherever in the film they lie. The crystal's edges are those of the bulk, placed by the mean potential at the middle layers' cations, so they leave out surface states and confinement.", "the_film's_own_edges": {"r²SCAN+rVV10": {"top": {"ionisation_energy": 6.04, "electron_affinity": 2.69}, "bottom": {"ionisation_energy": 4.29, "electron_affinity": 0.93}, "gap": 3.36}, "one-shot HSE06": {"top": {"ionisation_energy": 6.83, "electron_affinity": 2.62}, "bottom": {"ionisation_energy": 5.07, "electron_affinity": 0.86}, "gap": 4.21}}, "the_crystal's_edges": {"r²SCAN+rVV10": {"top": {"ionisation_energy": 6.74, "electron_affinity": 1.77}, "bottom": {"ionisation_energy": 4.99, "electron_affinity": 0.01}, "gap": 4.98}, "one-shot HSE06": {"top": {"ionisation_energy": 7.5, "electron_affinity": 1.27}, "bottom": {"ionisation_energy": 5.74, "electron_affinity": -0.49}, "gap": 6.23}}, "change_in_the_crystal's_ionisation_energy_from_the_bare_film_as_the_faces'_mean": {"r²SCAN+rVV10": -1.53, "one-shot HSE06": -1.53, "methods_agree_on_the_sign": "yes"}}, "r²SCAN+rVV10_structure": {"about": "Coordinations are Hoppe's effective ones, with their weighted bond lengths. An anion's charge is Bader's, with its hydrogens'. A face's anions are those down to 1.2 Å under its outer layer of cations.", "space_group_within_0.05_A": "P1", "its_cut_leaves_two_like_faces": false, "the_crystal": {"coordination": 6.8, "bond_A": 2.131, "bader_charge_e": 2.67, "anions": ["4 O on 3 cations at 2.10 Å, -1.32 e", "4 O on 4 cations at 2.17 Å, -1.34 e"]}, "layers_of_cations_from_the_top": {"coordination": [6.6, 6.6, 6.6, 6.6, 6.4], "bond_A": [2.125, 2.121, 2.122, 2.121, 2.117], "bader_charge_e": [2.67, 2.67, 2.66, 2.66, 2.66]}, "spacings_between_them_A": [2.954, 2.959, 2.964, 2.966], "their_changes_from_the_crystal's_percent": [0.5, 0.7, 0.9, 0.9], "each_face's_anions_and_any_foreign_ones_inside": {"top": ["4 O on 3 cations at 2.10 Å, -1.31 e", "2 O on 4 cations at 2.18 Å, -1.34 e", "2 OH on 1 cation at 2.06 Å, -0.66 e", "2 OH on 2 cations at 2.13 Å, -0.68 e", "1 OH2 on 0 cations, -0.00 e", "1 OH2 on 1 cation at 2.29 Å, +0.02 e"], "bottom": ["4 O on 3 cations at 2.10 Å, -1.32 e", "2 O on 4 cations at 2.18 Å, -1.34 e", "2 OH on 1 cation at 2.13 Å, -0.71 e", "1 OH on 2 cations at 2.18 Å, -0.71 e", "1 OH on 3 cations at 2.28 Å, -0.69 e", "2 OH2 on 1 cation at 2.41 Å, -0.01 e"]}, "cell_A": [[7.108, 0.0, 0.0], [3.538, 6.319, 0.0], [0.0, 0.0, 33.2]], "fractional_positions": {"H": "0.7094 0.3407 0.7893; 0.6194 0.3973 0.7445; 0.9261 0.1167 0.7420; 0.8359 0.5307 0.7346; 0.1690 0.0104 0.7289; 0.2978 0.5939 0.7254; 0.3331 0.3043 0.7074; 0.7785 0.8355 0.7014; 0.2627 0.9647 0.2486; 0.7304 0.9249 0.2400; 0.4649 0.6835 0.2329; 0.8324 0.5508 0.2321; 0.0671 0.5223 0.2263; 0.4720 0.4068 0.2252; 0.7213 0.3244 0.2222; 0.1300 0.7942 0.2107", "O": "0.7548 0.3409 0.7620; 0.0435 0.9912 0.7278; 0.4321 0.4803 0.7153; 0.8795 0.5969 0.7140; 0.2676 0.2344 0.6918; 0.7306 0.9623 0.6830; 0.3198 0.8513 0.6712; 0.7978 0.3092 0.6691; 0.1356 0.6419 0.6541; 0.6753 0.6756 0.6353; 0.1322 0.1770 0.6260; 0.5095 0.2587 0.6245; 0.9273 0.9499 0.6008; 0.4051 0.6328 0.5907; 0.9864 0.5356 0.5853; 0.4693 0.9860 0.5836; 0.8052 0.3286 0.5650; 0.3325 0.3507 0.5459; 0.7874 0.8652 0.5373; 0.1770 0.9466 0.5351; 0.5895 0.6342 0.5105; 0.0613 0.3222 0.5011; 0.6470 0.2233 0.4974; 0.1320 0.6731 0.4967; 0.4645 0.0163 0.4759; 0.9913 0.0348 0.4565; 0.4454 0.5495 0.4478; 0.8393 0.6333 0.4462; 0.2487 0.3206 0.4214; 0.7205 0.0076 0.4119; 0.3034 0.9115 0.4079; 0.7931 0.3589 0.4074; 0.1244 0.7023 0.3873; 0.6490 0.7214 0.3682; 0.1042 0.2377 0.3584; 0.5059 0.3169 0.3575; 0.9098 0.0018 0.3306; 0.3755 0.7021 0.3224; 0.9620 0.6024 0.3200; 0.4526 0.0442 0.3180; 0.7761 0.3949 0.2975; 0.3081 0.4045 0.2828; 0.7757 0.9131 0.2677; 0.1341 0.0257 0.2655; 0.5580 0.7378 0.2421; 0.9878 0.4470 0.2344; 0.6150 0.2837 0.2294; 0.1931 0.6740 0.2286", "Hf": "0.9965 0.9865 0.6597; 0.9860 0.4661 0.6591; 0.4799 0.5290 0.6546; 0.4660 0.0089 0.6481; 0.6645 0.6654 0.5698; 0.6481 0.1616 0.5686; 0.1416 0.2133 0.5646; 0.1294 0.7019 0.5625; 0.3224 0.3541 0.4811; 0.3085 0.8466 0.4792; 0.8025 0.8983 0.4762; 0.7895 0.3869 0.4724; 0.9789 0.0388 0.3908; 0.9682 0.5337 0.3903; 0.4600 0.5848 0.3871; 0.4479 0.0745 0.3837; 0.6397 0.7263 0.3035; 0.6263 0.2194 0.3010; 0.1163 0.2808 0.2986; 0.1193 0.7463 0.2915"}}, "notes_on_the_results": {"doubts": ["By formal charges, the crystal's polarisation and any moved ions leave over 11 μC/cm² on each face. So its energy and stress include those of the field and the changed polarisation throughout it, and aren't its faces' own.", "Some of its molecules are on no cation, and can turn at little cost, so its levels and the vacuum's step are those of just one of many nearly tied arrangements."]}, "run_times": ["a crystal's r²SCAN+rVV10 relaxation in VASP, with steps from PET-MAD, 6 runs (12 atoms): 264 to 519 s each on 8 vCPUs (AMD EPYC).", "a search of the faces with the learned potential PET-MAD, 5 runs (60 to 84 atoms): 342 to 2,476 s each on 16 vCPUs (AMD EPYC, Intel Xeon).", "a film's r²SCAN+rVV10 relaxation in VASP, with steps from PET-MAD, 7 runs (60 to 84 atoms): 754 to 2,332 s each on 16 vCPUs (AMD EPYC, Intel Xeon).", "relaxations with the learned potential PET-MAD, 4 runs (60 to 84 atoms): 62 to 81 s each on 8 vCPUs (AMD EPYC, Intel Xeon).", "a film's single points in VASP, in r²SCAN+rVV10, r²SCAN, PBEsol and the LDA, with Bader's charges by critic2, 2 runs (60 to 84 atoms): 958 to 2,615 s each on 16 vCPUs (Intel Xeon).", "a film's one-shot HSE06 single point in VASP, after one in r²SCAN+rVV10 (84 atoms): 886 s on 32 vCPUs (AMD EPYC).", "a crystal's single points in VASP, in r²SCAN+rVV10, r²SCAN, PBEsol and the LDA, with Bader's charges by critic2, 2 runs (12 atoms): 207 to 257 s each on 8 vCPUs (AMD EPYC).", "a crystal's one-shot HSE06 single point in VASP, after one in r²SCAN+rVV10, 3 runs (12 atoms): 124 to 188 s each on 8 vCPUs (AMD EPYC).", "a crystal's r²SCAN+rVV10 relaxation in VASP, with steps from PET-MAD, 3 runs (12 to 24 atoms): 415 to 482 s each on 16 vCPUs (AMD EPYC).", "a crystal's single points in VASP, in r²SCAN+rVV10, r²SCAN, PBEsol and the LDA, with Bader's charges by critic2 (12 atoms): 176 s on 16 vCPUs (AMD EPYC).", "a film's one-shot HSE06 single point in VASP, after one in r²SCAN+rVV10 (60 atoms): 1,053 s on 16 vCPUs (AMD EPYC).", "a molecule's r²SCAN+rVV10 relaxation in VASP, and its single points in the other functionals (3 atoms): 457 s on 16 vCPUs (AMD EPYC)."]}